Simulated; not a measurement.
{"material": "amorphous SiO₂/largely crystalline HfO₂ with an oxide layer of 50% Ag and 50% Ge", "family": "dipole layers between amorphous silica and largely crystalline hafnia", "design": {"dopant": "Ag", "codopant": "Ge", "share": 50}, "added_cations_1e14_per_cm2": {"Ag": 3.63, "Ge": 3.63}, "method": "Learned potentials made this structure. NEP89 quenched the two films, and PET-MAD relaxed them, and then, with every mass set to 25 u, melted the middle of the stack at 5000 K, held it at 3200 K for 4.5 ps, cooled it to 1400 K in 9 ps and then to 100 K, and relaxed it. r²SCAN at 500 eV (PAW, Γ point, dipole correction) then relaxed it for up to 12 steps, towards 0.12 eV/Å. Atoms tagged 0 stayed where the potentials put them, and those tagged 2 moved as one body. The undoped stacks' and crystalline oxides' values were calculated beforehand in the DFT code, with the same PAW files. A threshold shift is the vacuum step of a blank, which is the same stack with a layer of HfO₂, less this stack's.", "check_against_measurements": "This method missed its check: for six elements, differences between mean shifts were 0.32 V off, where 0.25 was allowed and predicting no change gives 0.44. That supports a large change's direction, and not its size. The other quantities are unchecked. No measured shift was compared for Ag. No measured shift was compared for Ge.", "limits": "There is no silicon channel, gate metal or fixed charge, and the layer was put at the interface by hand. The potentials have no explicit long-range electrostatics. PET-MAD's energies favour large dipoles more than r²SCAN's do, so it probably exaggerates differences between layers. The slab's free faces can set its gap. The melt's height is fixed by an assumed volume for each oxide, which the added thickness mostly repeats.", "note": "This is one small glass. Its step scatters from glass to glass by 0.6 to 1.2 V, depending on the layer, so only the mean of many is a prediction. A state's shares are as the DFT code divides it among the atoms, and another division would give other shares.", "zero_of_the_shifts": "The blank only adds HfO₂ to HfO₂, which should shift nothing, yet its vacuum step lies 0.26 ± 0.05 V from that of the stack with no layer, for an unknown cause. So the zero of these shifts is unsure by about that much, and those from the blank were mostly more negative than the measured ones.", "threshold_shift_of_all_cells_V": {"mean": -0.768, "standard_error": 0.079, "cells": 123, "mean_from_the_stack_with_no_layer": -0.512}, "r2SCAN": {"vacuum_step_hafnia_less_silica_eV": -0.806, "slab_gap_eV": 2.782, "highest_filled_state_shares": {"O": 0.34, "Si": 0.01, "Hf": 0.02, "Ge": 0.0, "Ag": 0.63}, "lowest_empty_state_shares": {"O": 0.57, "Si": 0.04, "Hf": 0.05, "Ge": 0.14, "Ag": 0.19}, "threshold_shift_V": -0.56, "largest_force_left_eV_per_angstrom": 0.064, "dopants": {"Ag": {"effective_coordination_number": 3.64, "oxygen_bond_angstrom": 2.346, "share_of_its_oxygens_on_Si": 0.33, "share_of_its_oxygens_on_Hf": 0.8}, "Ge": {"effective_coordination_number": 4.2, "oxygen_bond_angstrom": 1.76, "share_of_its_oxygens_on_Si": 0.27, "share_of_its_oxygens_on_Hf": 0.6}}, "Si_O_Si_bridges": 43, "oxygens_on_one_Si": 10, "O_O_bonds": 0}, "structure_from_the_learned_potentials": {"cell_angstrom": [10.5, 10.5, 29.0], "elements": "O O O O O Si Si O Si Si Si Si O O O O O O Si O O O Si O Si Si O Si Si O O O O O O Si O O O O Si O O O O Si Si Si O O O Si Si Si O O O O O O O Si O O O Si O O Si Si O O Hf O O O Hf Hf O O O O Hf O O Hf O O Hf O Hf O O O Hf O O O O O Hf Hf O O O O O O O Hf O O O O O O O Hf Hf Hf Hf O O O O O Hf O O Hf Hf O O Hf Hf O O Hf Hf O Hf Hf O O O O Ge Ge Ge O Ag Ag Ag O Ge O Ag O O O O O", "tags": "000111011101001011000011101100111010001100010100101011000010011110001111122112112121112111222211122221122222211211121122211122222212112112111221111111111111111111", "positions_angstrom": [[0.65, 7.372, 8.712], [7.923, 1.244, 8.941], [8.606, 9.774, 5.928], [1.532, 2.905, 13.34], [3.102, 0.098, 10.848], [7.777, 6.696, 10.121], [7.054, 9.508, 6.37], [6.436, 6.868, 11.049], [8.118, 2.814, 9.305], [5.896, 6.174, 12.437], [3.577, 5.791, 7.303], [2.989, 6.756, 12.628], [9.646, 9.429, 8.235], [1.666, 3.479, 5.376], [8.939, 7.859, 10.262], [0.365, 2.667, 7.474], [0.08, 4.781, 12.106], [3.037, 6.464, 11.021], [6.63, 6.561, 7.106], [2.725, 1.775, 6.997], [2.504, 6.864, 6.704], [7.392, 6.573, 8.55], [0.902, 1.402, 13.444], [0.884, 0.903, 11.853], [5.504, 3.492, 11.094], [6.426, 0.661, 8.678], [5.565, 0.385, 9.98], [9.202, 4.168, 11.517], [10.016, 9.482, 6.667], [9.395, 3.806, 5.603], [9.381, 3.077, 10.303], [8.457, 5.392, 10.776], [2.095, 7.976, 13.056], [0.58, 0.2, 6.484], [4.723, 2.171, 11.642], [1.262, 1.297, 7.487], [8.175, 3.65, 7.916], [7.003, 2.709, 5.677], [6.818, 3.154, 10.242], [4.625, 4.386, 10.1], [0.353, 3.848, 6.327], [1.536, 0.612, 8.916], [5.041, 6.431, 7.394], [5.074, 10.117, 12.438], [3.737, 4.37, 6.557], [2.191, 4.862, 16.409], [5.783, 1.675, 5.986], [3.136, 2.977, 5.992], [7.169, 1.154, 13.283], [4.432, 2.27, 5.259], [9.867, 1.53, 14.025], [7.929, 3.869, 6.33], [3.17, 5.068, 10.229], [1.521, 0.166, 10.528], [6.676, 9.743, 7.943], [6.801, 7.912, 6.201], [5.627, 1.62, 7.62], [6.175, 0.134, 5.544], [4.567, 6.881, 13.0], [0.434, 5.36, 6.944], [0.163, 8.031, 6.251], [10.208, 8.485, 9.421], [0.637, 9.281, 10.488], [5.71, 4.521, 12.366], [2.228, 3.969, 10.967], [0.928, 6.899, 7.157], [2.892, 5.455, 8.734], [7.207, 5.324, 6.219], [4.588, 0.573, 11.237], [1.566, 4.218, 12.442], [2.44, 5.316, 13.253], [9.193, 7.243, 14.491], [9.543, 6.262, 16.281], [1.624, 0.182, 21.728], [10.368, 8.287, 23.738], [7.137, 4.068, 19.482], [5.259, 5.1, 19.587], [3.372, 1.598, 22.212], [7.911, 9.28, 18.731], [6.714, 1.024, 20.042], [6.873, 0.229, 23.683], [5.314, 8.888, 18.454], [10.37, 6.847, 22.215], [0.029, 9.49, 19.209], [4.794, 0.773, 14.968], [8.8, 5.218, 19.626], [5.12, 7.962, 21.925], [5.273, 3.624, 17.915], [1.612, 0.274, 19.553], [1.799, 0.599, 14.523], [5.121, 9.435, 23.313], [8.632, 5.433, 21.729], [3.371, 0.229, 23.684], [8.618, 7.959, 21.927], [3.127, 0.414, 16.086], [3.079, 3.49, 16.042], [5.235, 6.396, 18.07], [6.867, 8.288, 23.741], [5.12, 2.713, 21.921], [6.872, 5.478, 23.684], [5.121, 4.184, 23.312], [1.702, 5.337, 19.679], [6.917, 6.612, 20.046], [10.374, 5.478, 23.688], [3.371, 5.48, 23.686], [3.372, 8.289, 23.739], [8.632, 0.182, 21.729], [1.623, 5.432, 21.729], [10.373, 0.227, 23.686], [6.914, 7.66, 18.275], [10.466, 4.232, 19.723], [8.621, 2.71, 21.926], [3.465, 4.082, 19.772], [10.398, 1.339, 20.111], [1.826, 4.232, 17.92], [1.62, 7.96, 21.928], [3.517, 6.59, 20.032], [3.553, 7.657, 18.094], [3.369, 6.849, 22.214], [6.868, 6.849, 22.215], [1.621, 9.434, 23.314], [3.062, 9.396, 19.395], [8.959, 6.842, 18.31], [1.953, 1.227, 17.696], [5.126, 0.186, 21.728], [10.373, 3.037, 23.736], [8.621, 9.433, 23.314], [6.869, 3.039, 23.737], [1.624, 2.71, 21.924], [1.623, 4.183, 23.313], [8.598, 0.394, 19.533], [3.373, 3.038, 23.738], [8.378, 1.683, 18.005], [3.443, 2.804, 18.179], [6.87, 1.6, 22.213], [7.395, 7.086, 16.317], [1.587, 7.03, 18.493], [8.624, 4.184, 23.313], [4.908, 0.087, 19.457], [6.76, 9.177, 14.546], [7.276, 3.202, 17.47], [10.372, 1.597, 22.212], [5.122, 5.434, 21.727], [3.35, 1.454, 20.012], [8.645, 4.637, 17.372], [3.155, 9.078, 16.61], [10.495, 7.85, 18.632], [8.286, 2.305, 13.989], [5.936, 0.073, 13.883], [4.513, 1.042, 17.704], [10.424, 7.641, 12.637], [10.479, 2.642, 17.845], [1.571, 8.045, 15.203], [7.522, 2.898, 15.435], [7.487, 7.624, 14.657], [10.402, 6.751, 20.174], [4.71, 3.46, 14.517], [0.688, 5.185, 15.812], [3.07, 6.198, 16.558], [6.964, 6.349, 13.609], [8.388, 3.573, 12.772], [10.44, 7.955, 16.809]]}, "structure_after_r2SCAN": {"cell_angstrom": [10.5, 10.5, 29.0], "elements": "O O O O O Si Si O Si Si Si Si O O O O O O Si O O O Si O Si Si O Si Si O O O O O O Si O O O O Si O O O O Si Si Si O O O Si Si Si O O O O O O O Si O O O Si O O Si Si O O Hf O O O Hf Hf O O O O Hf O O Hf O O Hf O Hf O O O Hf O O O O O Hf Hf O O O O O O O Hf O O O O O O O Hf Hf Hf Hf O O O O O Hf O O Hf Hf O O Hf Hf O O Hf Hf O Hf Hf O O O O Ge Ge Ge O Ag Ag Ag O Ge O Ag O O O O O", "tags": "000111011101001011000011101100111010001100010100101011000010011110001111122112112121112111222211122221122222211211121122211122222212112112111221111111111111111111", "positions_angstrom": [[0.65, 7.372, 8.712], [7.923, 1.244, 8.941], [8.606, 9.774, 5.928], [1.556, 3.166, 13.27], [3.165, 0.13, 10.82], [7.85, 6.72, 10.095], [7.054, 9.508, 6.37], [6.591, 6.927, 11.103], [8.197, 2.798, 9.294], [6.091, 6.178, 12.47], [3.577, 5.791, 7.303], [3.297, 6.943, 12.49], [9.646, 9.429, 8.235], [1.666, 3.479, 5.376], [8.973, 7.898, 10.244], [0.365, 2.667, 7.474], [0.297, 4.962, 11.759], [3.532, 6.546, 10.92], [6.63, 6.561, 7.106], [2.725, 1.775, 6.997], [2.504, 6.864, 6.704], [7.392, 6.573, 8.55], [1.149, 1.596, 13.382], [1.016, 1.037, 11.816], [5.624, 3.513, 11.046], [6.426, 0.661, 8.678], [5.582, 0.374, 9.965], [9.42, 4.242, 11.338], [10.016, 9.482, 6.667], [9.395, 3.806, 5.603], [9.533, 3.079, 10.182], [8.536, 5.373, 10.619], [2.58, 8.323, 12.731], [0.58, 0.2, 6.484], [4.797, 2.22, 11.588], [1.262, 1.297, 7.487], [8.175, 3.65, 7.916], [7.003, 2.709, 5.677], [6.981, 3.111, 10.321], [4.857, 4.38, 9.924], [0.353, 3.848, 6.327], [1.536, 0.612, 8.916], [5.041, 6.431, 7.394], [5.2, 10.183, 12.398], [3.737, 4.37, 6.557], [2.821, 5.197, 16.142], [5.783, 1.675, 5.986], [3.136, 2.977, 5.992], [7.514, 1.255, 13.019], [4.432, 2.27, 5.259], [10.147, 1.553, 14.052], [7.929, 3.869, 6.33], [3.449, 5.128, 10.169], [1.587, 0.212, 10.521], [6.676, 9.743, 7.943], [6.801, 7.912, 6.201], [5.627, 1.62, 7.62], [6.175, 0.134, 5.544], [4.803, 6.901, 13.092], [0.434, 5.36, 6.944], [0.163, 8.031, 6.251], [10.237, 8.51, 9.424], [0.665, 9.336, 10.492], [5.84, 4.559, 12.288], [2.561, 4.07, 11.002], [0.928, 6.899, 7.157], [2.892, 5.455, 8.734], [7.207, 5.324, 6.219], [4.635, 0.623, 11.224], [1.719, 4.446, 12.338], [2.482, 5.644, 13.103], [9.565, 7.28, 14.128], [10.118, 6.527, 15.971], [2.29, 0.556, 21.438], [11.034, 8.661, 23.448], [7.784, 4.406, 19.227], [5.889, 5.456, 19.319], [4.037, 1.973, 21.922], [8.612, 9.577, 18.514], [7.378, 1.39, 19.719], [7.538, 0.603, 23.393], [5.974, 9.26, 18.122], [11.035, 7.221, 21.925], [0.706, 9.835, 18.844], [5.338, 0.957, 14.808], [9.443, 5.559, 19.369], [5.786, 8.336, 21.635], [5.879, 3.974, 17.697], [2.257, 0.598, 19.294], [2.223, 0.887, 14.356], [5.786, 9.809, 23.023], [9.297, 5.807, 21.439], [4.036, 0.603, 23.395], [9.283, 8.333, 21.637], [3.64, 0.754, 15.866], [3.664, 3.803, 15.777], [5.872, 6.744, 17.805], [7.532, 8.662, 23.451], [5.786, 3.087, 21.631], [7.538, 5.852, 23.394], [5.786, 4.558, 23.022], [2.338, 5.726, 19.395], [7.57, 6.958, 19.773], [11.039, 5.852, 23.398], [4.036, 5.854, 23.396], [4.037, 8.663, 23.449], [9.297, 0.556, 21.439], [2.289, 5.806, 21.439], [11.038, 0.601, 23.396], [7.552, 8.014, 18.023], [11.109, 4.6, 19.424], [9.287, 3.084, 21.636], [4.09, 4.454, 19.542], [11.062, 1.688, 19.824], [2.486, 4.6, 17.672], [2.286, 8.334, 21.638], [4.16, 6.962, 19.736], [4.199, 8.008, 17.802], [4.035, 7.224, 21.924], [7.534, 7.223, 21.925], [2.287, 9.808, 23.024], [3.744, 9.751, 19.133], [9.608, 7.11, 17.997], [2.551, 1.598, 17.474], [5.791, 0.56, 21.438], [11.038, 3.412, 23.446], [9.287, 9.807, 23.024], [7.535, 3.413, 23.448], [2.289, 3.084, 21.634], [2.289, 4.558, 23.023], [9.274, 0.734, 19.254], [4.039, 3.412, 23.448], [9.071, 1.999, 17.716], [4.053, 3.163, 17.965], [7.536, 1.974, 21.923], [7.978, 7.415, 16.108], [2.223, 7.406, 18.182], [9.29, 4.558, 23.023], [5.554, 0.443, 19.156], [7.208, 9.231, 14.112], [7.875, 3.481, 17.283], [11.038, 1.971, 21.922], [5.788, 5.809, 21.437], [4.001, 1.814, 19.739], [9.203, 4.909, 17.001], [3.683, 9.426, 16.362], [11.111, 8.184, 18.282], [8.606, 2.363, 13.828], [6.312, 0.154, 13.646], [5.115, 1.403, 17.436], [10.871, 8.191, 12.657], [11.105, 3.036, 17.376], [2.104, 8.433, 14.903], [7.826, 3.004, 15.251], [7.87, 7.675, 14.402], [11.044, 7.133, 19.876], [5.608, 3.604, 14.725], [1.289, 5.483, 15.608], [3.702, 6.534, 16.262], [7.191, 6.272, 13.636], [8.765, 3.68, 12.694], [11.0, 8.257, 16.453]]}, "run_times": ["melt and quench of 2 cells with the learned potential PET-MAD, 64 runs (162 atoms): 2,078 to 6,622 s each on 4 vCPUs (AMD EPYC, Intel Xeon).", "r²SCAN relaxation, 127 runs (162 atoms): 109 to 910 s each on 16 vCPUs (AMD EPYC, Intel Xeon).", "HSE06 single point, 3 runs (162 atoms): 580 to 706 s each on 16 vCPUs (AMD EPYC)."]}